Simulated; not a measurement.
{"formula": "PdTeSe", "space_group": "P2_1/m", "property": "optical response and colour of a metal", "method": {"name": "r²SCAN", "program": "dft", "known_error": "In our tests on 21 metals, its reflectance near 633 nm missed the measured one by 4 percentage points in the median, but by 19 to 28 in copper, TiN and AuAl₂, and in an earlier test by 38 in VN."}, "notes": ["The spectrum is that of independent particles, without local fields or spin–orbit coupling. The free electrons' damping isn't calculated, but taken as 0.1 eV. The transitions between bands are smeared by 0.1 eV, and their lifetimes, which would smooth peaks and dips, are left out.", "A reflectance is a flat surface's at normal incidence, and the colour is that of its mirror reflection in daylight. They and ε are means over polarisations. The film is free-standing and has that mean ε, and the sunlight is AM1.5G. The sphere is far smaller than the wavelength, and a value for a range is a mean over photon energy.", "Local fields would change ε most for light polarised perpendicular to its layers.", "The lowest plasmon is taken as the first energy at which ε₁ rises through zero with an ε₂ under 2, or under 5 if that zero is sharp. The strongest peak of energy loss can lie far higher. Over 8 eV ε₁ often grazes zero, so the plasmon can be many eV wide, and another zero could have counted. Its energy hasn't been tested against measurement."], "caution": "The crystal's structure or ground state is in some doubt; see the notes after the results.", "values": {"unscreened_plasma_energy_of_free_electrons_eV": 4.45, "least_unscreened_plasma_energy_over_polarisations_eV": 3.69, "polarisation_of_plasmon_and_onset": "in the direction in which the crystal conducts best", "lowest_plasmon_eV": 18.5, "interband_onset_eV": null, "reflectance_percent": {"450 nm": 69, "550 nm": 70, "633 nm": 69, "650 nm": 68}, "permittivity_at_633_nm": {"ε1": -11, "ε2": 24}, "interband_ε2": {"0.5 eV": 59, "0.75 eV": 55, "1 eV": 54, "1.25 eV": 38, "1.5 eV": 30, "2 eV": 23, "3 eV": 7.9, "5 eV": 2.8}, "plasmonic_quality_−ε1/ε2_at_633_nm": 0.47, "colour_CIELAB": {"L*": 87, "a*": -1, "b*": 1, "C*": 1}, "sunlight_absorbed_by_an_opaque_piece_percent": 31, "daylight_through_a_10_nm_film_percent": 21, "width_of_hyperbolic_range_eV": 0.0, "absorption_of_a_small_sphere_in_water_um2_per_um3": {"400 to 700 nm": 14, "700 to 1350 nm": 3.5}, "mean_interband_ε2_from_800_to_2500_nm": 47}, "structure": {"cell": {"a": 5.112, "b": 3.911, "c": 6.841, "beta": 93.89}, "sites": [["Pd", "2e", 0.0032, 0.25, 0.2407], ["Te", "2e", 0.2666, 0.25, 0.6045], ["Se", "2e", 0.7427, 0.25, 0.8988]], "relaxed_in": "r²SCAN", "starting_structure": "a calculated one from the Alexandria database"}, "ground_state": {"method": "r²SCAN", "program": "dft", "energy_above_hull_meV_per_atom": 15, "magnetic_order": "none"}, "notes_on_the_results": {"notes": ["The free electrons' plasma energy is 4.45 eV (5.6 at 36° from c, 3.8 along b and 3.7 at 32° from a). The plasmon is given for light polarised in the direction in which the crystal conducts best. That polarisation's ε₁ first rises through zero at 5.58 eV, but with an ε₂ of 2.4 that is too damped to count as a plasmon. With such a loss a zero counts only if its width is under a fifth of its energy, and this one's width is 1.87 eV. The lowest zero that is sharp, or has little loss, is the plasmon at 18.50 eV.", "For light polarised in the direction in which the crystal conducts best, the ε₂ of the transitions between bands is already over 1 at 0.3 eV, the lowest energy that is looked at, so no onset is given. A clear window, in which it stays under 1 just above the plasmon, is looked for only where the plasmon lies under 5 eV.", "At 633 nm, by axis, ε is −26 + 16i at 31° from c, −8.0 + 27i along b and −0.36 + 29i at 27° from a. Depending on the polarisation, the reflectance runs from 60 to 82%, a contrast of 23 points by the unrounded values.", "Between 0.5 and 5 eV, a small sphere of it in water absorbs with its most prominent peak at 4.53 eV, where its cross-section for each volume is 122 μm² per μm³ and ε is −2.4 + 2.5i for the polarisation that absorbs most. The sphere's plasmon needs ε₁ near −3.5 and a small ε₂.", "From 0.57 eV to 1.94 eV, ε₁ is negative for one polarisation and positive for another, and that is the widest of several such stretches. But to count as hyperbolic it has to be larger in size than ε₂ in both, and no such range is 0.05 eV wide. Within that stretch it comes nearest at 0.73 eV, where ε is −60 + 102i at 34° from c and 22 + 43i along b.", "The remaining notes are on the crystal's structure and ground state.", "Another structure of this formula, one from the Materials Project in space group P3m1, lies 8 meV per atom below the crystal."]}, "run_times": {"this_property": ["r²SCAN single point with independent-particle optics (6 atoms, 420 k-points, 210-point k-mesh for the optics, 101 bands, k·p interpolation between the k-points): 1.7 min on 4 vCPUs (AMD EPYC)."]}}